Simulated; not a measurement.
{"formula": "Y2(CN2)3", "space_group": "R-3c", "property": "point defect", "of": {"defect": "interstitial Cu"}, "method": {"name": "HSE06 supercell at one k-point, with the atoms held where r²SCAN left them after a search in PBEsol, and corrected for its size", "program": "VASP 6.6.1, with our DFT code for the band gap and the permittivities, and pydefect 0.10.1 for the correction", "known_error": "Twelve levels of V to Ni in five semiconductors, none an oxide or halide, lay 0.2 eV too near the valence band on average and up to 0.75."}, "notes": ["Charges from +3 to −3 were calculated, in a supercell of 66 atoms whose images lie 10.6 Å apart. There, at one mean-value k-point, away from Γ, VASP relaxed 18 defect structures with PBEsol, and then, with r²SCAN, the best at each charge that the defect held. A relaxation stops, often at its first step in the second functional, once it is predicted to gain under 4 meV more in the first or 8 meV in the second, and that gain is counted. One that runs out of steps may have up to 50 meV left. The size correction (after Kumagai and Oba) uses a static permittivity of 6.0 to 12.7 by axis.", "Each charge's spin was chosen at a k-point that splits degenerate levels, and in PBEsol unless another came close there, so a higher one may be the true one. Only its likeliest places were calculated, so a lower one may have been missed. Only the nearest neighbours are listed, so longer bonds may be left out.", "The remaining notes are on the crystal's structure and ground state.", "The gap in r²SCAN is typically 20 to 30% too narrow, by our tests."], "caution": "Some of these results are doubtful; see the notes after them.", "structure": {"cell": {"a": 6.451, "c": 29.738}, "sites": [["Y", "12c", 0, 0, 0.1635], ["C", "18e", 0.2926, 0, 0.25], ["N", "36f", 0.0065, 0.4143, 0.9553]], "relaxed_in": "r²SCAN", "starting_structure": "a calculated one from the Materials Project"}, "values": {"host_band_gap_eV": 5.22, "stable_charges": [2, 1, -1], "transition_levels": [{"charges": "+2/+1", "above_valence_band_eV": 0.18, "below_conduction_band_eV": 5.05}, {"charges": "+1/-1", "above_valence_band_eV": 3.83, "below_conduction_band_eV": 1.39}]}, "ground_state": {"method": "r²SCAN", "program": "our DFT code", "energy_above_hull_meV_per_atom": 7, "magnetic_order": "none"}, "notes_on_the_results": {"notes": ["VASP then ran HSE06 on seven of the defect's structures and on the perfect cell, with the atoms held. Those are the states that were stable in r²SCAN or might become so, with any other spin that lay lowest in PBEsol but that neither of the two could hold, and the hybrid hasn't tested any other charge. The valence-band top is the perfect cell's highest level, moved by r²SCAN's step from its k-point to the true top, and the gap of 5.2 eV is HSE06's by our DFT code.", "As the Fermi level rises through the gap, the defect's charge goes from +2 to +1, then −1. (+2/+1) lies 0.18 eV above the valence-band top and 5.05 eV below the conduction-band bottom. (+1/−1) lies 3.83 eV above the valence-band top and 1.39 eV below the conduction-band bottom. It takes more than one electron at once (negative U), and there the charge 0 lies 0.28 eV higher.", "Counting from the valence-band top, the study from r²SCAN's energies, in the same gap, has (+2/+1) at 0.30 eV; (+1/−1) at 3.76 eV; (−1/−2) at 5.11 eV. Not all of that study's levels are settled.", "At a charge of +1, it has 3 N at 2.01 to 2.11 Å. At a charge of +2, with one unpaired electron and 65% of the atoms' spin on one Cu, it has 3 N at 1.98 to 2.02 Å. At a charge of −1, it has 6 N at 2.99 to 3.49 Å, 2 Y at 3.06 to 3.09 Å and 3 C at 3.33 to 3.46 Å.", "Where Cu has a partly filled d or f shell, its levels are less sure, since its structures and spins come from semilocal functionals, and a hybrid too can misplace such a shell. That near the valence-band top, and at so high a charge, (+2/+1) may not lie in the gap at all, given the error of the correction for the cell's size.", "In the study in r²SCAN, the last hole at a charge of +2 is bound hardly more deeply, if at all, than one that traps itself in the perfect crystal, which gains 0.54 eV with its self-interaction avoided. So it may belong or pass to the host, and that charge may not be stable. HSE06 often makes so wide a gap too narrow, by a few tenths of an eV or, in the widest, by over 2 eV, so levels may lie further from one edge or both than is given, and one just inside the true gap may be missed.", "The remaining notes are on the crystal's structure and ground state.", "The crystal lies 7 meV per atom above another structure of this formula, one built by analogy with a form of Tm₂C₃N₆, in space group C2/m."]}, "run_times": {"this_property": ["Our DFT code, r²SCAN single point (22 atoms, 36 k-points): 7 s on 4 vCPUs (AMD EPYC).", "Our DFT code, HSE06 single point with band energies (22 atoms, 25 k-points, bands at 4 k-points): 77 s on 16 vCPUs (AMD EPYC).", "Our DFT code, r²SCAN single point with band energies (22 atoms, 64 k-points, bands at 4 k-points): 10 s on 4 vCPUs (AMD EPYC).", "Our DFT code, r²SCAN DFPT Γ-point phonons, permittivity and Born charges with their ground state (22 atoms, 36 k-points, further k-points of its own for the field's response): 47 s on 16 vCPUs (Intel Xeon).", "pydefect, finite-size charge corrections, 29 runs: 2 to 4 s each on 4 vCPUs, summing to 76 s.", "Its runs, timed or not, include those on the perfect crystal, and the semilocal search for the defect's structures."]}}